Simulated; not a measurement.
{"formula": "CrNi2Cu", "space_group": "P4/mmm", "property": "magnetocrystalline anisotropy and orbital moments", "method": {"name": "r²SCAN with spin–orbit coupling, in the projected form, by second variation, summed by tetrahedra", "program": "dft", "known_error": "On 20 ferromagnetic metals in our tests, given their measured structures and orders, it had the measured easy direction for 16 and the anisotropy constant within a factor of two for 10, but another order can reverse its sign. r²SCAN has no unique form for spins that can tilt. On 60 random magnets with small cells, in the DFT code but with smearing, older PAW data and coarser k-meshes, the spin–orbit part in its multicollinear form, which we trust less, differed from the projected form's by a median of 21%, and had the other sign for 6. In the projected form, second variation came within 10% of self-consistent runs for 56 of the 58 of those that had both."}, "notes": ["In the calculated order, spins are opposed in all of the Cr–Cr pairs at 2.53 Å and in none at 3.57 Å. The real crystal's pattern can be another.", "The anisotropy is for 0 K, and includes the dipolar energy. We haven't tested the orbital moments against measurements.", "The remaining notes are on the crystal's structure and ground state.", "r²SCAN puts the magnetic metals Cr, Fe and Co too low in energy beside many of their compounds, so one that has been made can seem unstable, most of all where that element is among its competing phases.", "r²SCAN can give a metal moments that are too large, or that the real one lacks, and can choose the wrong order."], "values": {"anisotropy_constant_MJ_per_m3": 0.49, "anisotropy_energy_meV_per_magnetic_atom": 0.14, "easy_axis": "c", "direction_is_clear_of_the_k_point_error": true, "orbital_moments_μB": {"spins along c": {"Cr": -0.007}, "spins along a": {"Cr": 0.005}}}, "structure": {"cell": {"a": 2.527, "c": 7.029}, "sites": [["Cr", "1a", 0, 0, 0], ["Ni", "2h", 0.5, 0.5, 0.2534], ["Cu", "1b", 0, 0, 0.5]], "relaxed_in": "r²SCAN", "starting_structure": "a calculated one from the Alexandria database"}, "ground_state": {"method": "r²SCAN", "program": "dft", "energy_above_hull_meV_per_atom": 23, "magnetic_order": "antiferromagnetic"}, "notes_on_the_results": {"notes": ["Spin–orbit coupling is added to the collinear state by second variation. In r²SCAN the spin moments within atomic spheres are Cr ±2.47 μB.", "The easy axis is c. Spins at right angles to it, along a, cost 0.138 meV per magnetic atom more, so K = 0.49 MJ/m³, to within about 0.01 from the k-points and how they are summed.", "In meV per magnetic atom, the energy along a less that along c is made of +0.085 from spin–orbit coupling in second variation with smearing, +0.007 from removing the smearing and +0.047 from the dipolar fields between the atoms (without a sample's shape). Half the change in each element's spin–orbit energy is Cr +0.032, Ni +0.064, Cu −0.014. That splits what two elements cause together equally between them, and would add up to the first part if second order were exact.", "Orbital moments are means over a site's atoms, projected on orthogonalised (Löwdin) atomic orbitals, in second variation, and positive where parallel to the atom's spin.", "The dipolar part is summed over the spin density of the run without spin–orbit coupling. It leaves out each atom's field on itself, taking an atom to be all the points that lie nearest to it. With touching spheres as the atoms, it would be +0.048 meV per magnetic atom, in place of +0.047.", "In its projected form, r²SCAN sees the spin density only along the direction that is being tested, so a tilt of the spins away from that direction has no exchange field.", "The finest k-mesh has 4,096 points. The directions' energies are summed on it by tetrahedra, which have no smearing but converge more slowly with the k-mesh. The density, the spin and orbital moments and the elements' shares have a Gaussian smearing of 0.1 eV. The PAW data and the cutoff, of 528 eV, are the defaults of the DFT code."]}, "run_times": {"this_property": ["r²SCAN single point (8 atoms, 512 k-points, spin-polarised): 26 s on 4 vCPUs (Intel Xeon).", "NumPy and SciPy, dipolar sum over the spin density: 5 s on 4 vCPUs (Intel Xeon).", "r²SCAN single point with force-theorem magnetic anisotropy, continued from the converged state, 2 runs (8 atoms, 512 k-points, spin-polarised): 78 s and 4.4 min (4,096-point k-mesh for the non-self-consistent bands) on 4 vCPUs (Intel Xeon).", "Together these used 25 vCPU-minutes."]}}